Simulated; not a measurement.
{"series": "Wet etching by water, with 3 further water molecules: Si–OSi(OH)₃, with OH or CH₃ on the centre", "what_changes": "the number of CH₃ groups on the centre", "about": "These values are gathered from the members' own records, and the series may have further members that aren't given here. A pair of members is compared in the methods that have both. The methods disagree on it if two put it in opposite orders, each by more than any stated margin, and it's otherwise too close to tell if one is within that margin. Signs are counted likewise. A percentage is null where the mean size is within the margin. Agreement between methods doesn't show that they're right.", "quantities": [{"quantity": "the free-energy barrier at 25 °C, in kJ/mol, as the largest rise from the separate reactants, their complex or an intermediate", "methods_and_checks": ["Each cluster is a free molecule, whose name gives the bond that breaks after a dash, or as atoms 1 and 2 of its SMILES, and one step's rate isn't a film's etch rate. The functionals' values are def2-TZVPD single points by PySCF 2.15.1, in SMD water unless another continuum is named, on B3LYP-D4's structures, which a learned potential proposed, and with B3LYP-D4's vibrations. Any CCSD(T) is Psi4 1.11's DLPNO, with MP2's correction to the basis limit and ωB97M-V's solvation. The separate reactants are the cluster alone, and the etchant with its waters, each at 1 mol/L but for water, which is pure. Every method's barrier is along the path whose top is the lowest found by ωB97M-V, though it may start from a minimum beside that path, and every method's highest free energy is on that same path, which needn't be the lowest by the other methods. These calculations missed their check against measurements. ωB97M-V's barriers are 13 kJ/mol (17%) off on average for molecules in water, and order 49 of 53 clearly different pairs rightly, but its differences are about as far off as the measured ones are large. Against films' etch rates it's 27 kJ/mol (30%) off for Si, Ge and their compounds, and 44 (54%) too low for metals' oxides. It orders only 24 of 35 clear pairs of films rightly, and wrongly makes nitride faster than silica in dilute HF, and Ge slower than Si in H₂O₂."], "members": [{"member": "Si(OH)₃–OSi(OH)₃", "note": "Associative.", "ωB97M-V": 82.0, "PBE0-D3(BJ)": 79.7, "r²SCAN-D4": 75.2, "LC-ωPBE-D3(BJ)": 78.9, "CCSD(T)": 92.7, "ωB97M-V in C-PCM": 86.3}, {"member": "Si(CH₃)(OH)₂–OSi(OH)₃", "note": "Associative.", "ωB97M-V": 101.6, "PBE0-D3(BJ)": 99.4, "r²SCAN-D4": 93.5, "LC-ωPBE-D3(BJ)": 102.0, "ωB97M-V in C-PCM": 106.7}, {"member": "Si(CH₃)₂(OH)–OSi(OH)₃", "note": "Associative.", "ωB97M-V": 129.5, "PBE0-D3(BJ)": 129.1, "r²SCAN-D4": 122.7, "LC-ωPBE-D3(BJ)": 130.2, "ωB97M-V in C-PCM": 139.5}, {"member": "Si(CH₃)₃–OSi(OH)₃", "note": "Direct.", "ωB97M-V": 144.5, "PBE0-D3(BJ)": 150.3, "r²SCAN-D4": 146.2, "LC-ωPBE-D3(BJ)": 149.2, "CCSD(T)": 156.4, "ωB97M-V in C-PCM": 157.7}], "agreement": {"margin": 4.0, "all methods": {"on_each_member's_sign": {"agree": 4, "disagree": 0}, "on_each_pair's_order": {"agree": 6, "disagree": 0}}, "PBE0-D3(BJ) against ωB97M-V": {"on_each_member's_sign": {"agree": 4, "disagree": 0}, "on_each_pair's_order": {"agree": 6, "disagree": 0}, "mean_difference": 0.225, "mean_absolute_difference_as_percent_of_the_mean_size": 2.3, "mean_absolute_difference_in_changes_between_members_as_percent_of_their_mean_size": 12.1}, "r²SCAN-D4 against ωB97M-V": {"on_each_member's_sign": {"agree": 4, "disagree": 0}, "on_each_pair's_order": {"agree": 6, "disagree": 0}, "mean_difference": -5.0, "mean_absolute_difference_as_percent_of_the_mean_size": 5.1, "mean_absolute_difference_in_changes_between_members_as_percent_of_their_mean_size": 13.6}, "LC-ωPBE-D3(BJ) against ωB97M-V": {"on_each_member's_sign": {"agree": 4, "disagree": 0}, "on_each_pair's_order": {"agree": 6, "disagree": 0}, "mean_difference": 0.675, "mean_absolute_difference_as_percent_of_the_mean_size": 1.9, "mean_absolute_difference_in_changes_between_members_as_percent_of_their_mean_size": 11.0}, "ωB97M-V in C-PCM against ωB97M-V": {"on_each_member's_sign": {"agree": 4, "disagree": 0}, "on_each_pair's_order": {"agree": 6, "disagree": 0}, "mean_difference": 8.15, "mean_absolute_difference_as_percent_of_the_mean_size": 7.1, "mean_absolute_difference_in_changes_between_members_as_percent_of_their_mean_size": 14.7}, "CCSD(T) against ωB97M-V": {"on_each_member's_sign": {"agree": 2, "disagree": 0}, "on_each_pair's_order": {"agree": 1, "disagree": 0}, "mean_difference": 11.3, "mean_absolute_difference_as_percent_of_the_mean_size": 10.0, "mean_absolute_difference_in_changes_between_members_as_percent_of_their_mean_size": 1.9}}}, {"quantity": "the path's highest free energy above the separate reactants at 25 °C, in kJ/mol", "methods_and_checks": ["Each cluster is a free molecule, whose name gives the bond that breaks after a dash, or as atoms 1 and 2 of its SMILES, and one step's rate isn't a film's etch rate. The functionals' values are def2-TZVPD single points by PySCF 2.15.1, in SMD water unless another continuum is named, on B3LYP-D4's structures, which a learned potential proposed, and with B3LYP-D4's vibrations. Any CCSD(T) is Psi4 1.11's DLPNO, with MP2's correction to the basis limit and ωB97M-V's solvation. The separate reactants are the cluster alone, and the etchant with its waters, each at 1 mol/L but for water, which is pure. Every method's barrier is along the path whose top is the lowest found by ωB97M-V, though it may start from a minimum beside that path, and every method's highest free energy is on that same path, which needn't be the lowest by the other methods. These calculations missed their check against measurements. ωB97M-V's barriers are 13 kJ/mol (17%) off on average for molecules in water, and order 49 of 53 clearly different pairs rightly, but its differences are about as far off as the measured ones are large. Against films' etch rates it's 27 kJ/mol (30%) off for Si, Ge and their compounds, and 44 (54%) too low for metals' oxides. It orders only 24 of 35 clear pairs of films rightly, and wrongly makes nitride faster than silica in dilute HF, and Ge slower than Si in H₂O₂."], "members": [{"member": "Si(OH)₃–OSi(OH)₃", "ωB97M-V": 82.0, "PBE0-D3(BJ)": 72.5, "r²SCAN-D4": 66.1, "LC-ωPBE-D3(BJ)": 78.9, "CCSD(T)": 92.7, "ωB97M-V in C-PCM": 84.5}, {"member": "Si(CH₃)(OH)₂–OSi(OH)₃", "ωB97M-V": 101.6, "PBE0-D3(BJ)": 97.1, "r²SCAN-D4": 89.5, "LC-ωPBE-D3(BJ)": 102.0, "ωB97M-V in C-PCM": 106.7}, {"member": "Si(CH₃)₂(OH)–OSi(OH)₃", "ωB97M-V": 129.5, "PBE0-D3(BJ)": 127.1, "r²SCAN-D4": 118.3, "LC-ωPBE-D3(BJ)": 130.2, "ωB97M-V in C-PCM": 139.5}, {"member": "Si(CH₃)₃–OSi(OH)₃", "ωB97M-V": 144.5, "PBE0-D3(BJ)": 150.3, "r²SCAN-D4": 146.2, "LC-ωPBE-D3(BJ)": 149.2, "CCSD(T)": 156.4, "ωB97M-V in C-PCM": 157.7}], "agreement": {"margin": 4.0, "all methods": {"on_each_member's_sign": {"agree": 4, "disagree": 0}, "on_each_pair's_order": {"agree": 6, "disagree": 0}}, "PBE0-D3(BJ) against ωB97M-V": {"on_each_member's_sign": {"agree": 4, "disagree": 0}, "on_each_pair's_order": {"agree": 6, "disagree": 0}, "mean_difference": -2.65, "mean_absolute_difference_as_percent_of_the_mean_size": 4.9, "mean_absolute_difference_in_changes_between_members_as_percent_of_their_mean_size": 22.3}, "r²SCAN-D4 against ωB97M-V": {"on_each_member's_sign": {"agree": 4, "disagree": 0}, "on_each_pair's_order": {"agree": 6, "disagree": 0}, "mean_difference": -9.38, "mean_absolute_difference_as_percent_of_the_mean_size": 8.9, "mean_absolute_difference_in_changes_between_members_as_percent_of_their_mean_size": 24.9}, "LC-ωPBE-D3(BJ) against ωB97M-V": {"on_each_member's_sign": {"agree": 4, "disagree": 0}, "on_each_pair's_order": {"agree": 6, "disagree": 0}, "mean_difference": 0.675, "mean_absolute_difference_as_percent_of_the_mean_size": 1.9, "mean_absolute_difference_in_changes_between_members_as_percent_of_their_mean_size": 11.0}, "ωB97M-V in C-PCM against ωB97M-V": {"on_each_member's_sign": {"agree": 4, "disagree": 0}, "on_each_pair's_order": {"agree": 6, "disagree": 0}, "mean_difference": 7.7, "mean_absolute_difference_as_percent_of_the_mean_size": 6.7, "mean_absolute_difference_in_changes_between_members_as_percent_of_their_mean_size": 17.2}, "CCSD(T) against ωB97M-V": {"on_each_member's_sign": {"agree": 2, "disagree": 0}, "on_each_pair's_order": {"agree": 1, "disagree": 0}, "mean_difference": 11.3, "mean_absolute_difference_as_percent_of_the_mean_size": 10.0, "mean_absolute_difference_in_changes_between_members_as_percent_of_their_mean_size": 1.9}}}, {"quantity": "the free energy of the whole reaction with the neutral reagent, between separate molecules with no explicit water at 25 °C, in kJ/mol", "methods_and_checks": ["Each cluster is a free molecule, whose name gives the bond that breaks after a dash, or as atoms 1 and 2 of its SMILES, and one step's rate isn't a film's etch rate. The functionals' values are def2-TZVPD single points by PySCF 2.15.1, in SMD water unless another continuum is named, on B3LYP-D4's structures, which a learned potential proposed, and with B3LYP-D4's vibrations. Any CCSD(T) is Psi4 1.11's DLPNO, with MP2's correction to the basis limit and ωB97M-V's solvation. The separate reactants are the cluster alone, and the etchant with its waters, each at 1 mol/L but for water, which is pure.", "Against eight measured equilibria, ωB97M-V's net reactions are 28 kJ/mol (109%) too favourable for the four in which HF replaces a borate's OH, and 6 (47%) off on average for the rest."], "members": [{"member": "Si(OH)₃–OSi(OH)₃", "ωB97M-V": 0.0, "PBE0-D3(BJ)": 0.2, "r²SCAN-D4": -0.7, "LC-ωPBE-D3(BJ)": 1.8, "CCSD(T)": 1.7, "ωB97M-V in C-PCM": 1.0}, {"member": "Si(CH₃)(OH)₂–OSi(OH)₃", "ωB97M-V": 4.4, "PBE0-D3(BJ)": 4.9, "r²SCAN-D4": 3.5, "LC-ωPBE-D3(BJ)": 5.9, "CCSD(T)": 5.7, "ωB97M-V in C-PCM": 6.7}, {"member": "Si(CH₃)₂(OH)–OSi(OH)₃", "ωB97M-V": 3.6, "PBE0-D3(BJ)": 4.1, "r²SCAN-D4": 2.8, "LC-ωPBE-D3(BJ)": 6.0, "CCSD(T)": 4.8, "ωB97M-V in C-PCM": 3.8}, {"member": "Si(CH₃)₃–OSi(OH)₃", "ωB97M-V": 5.7, "PBE0-D3(BJ)": 6.3, "r²SCAN-D4": 4.5, "LC-ωPBE-D3(BJ)": 8.5, "CCSD(T)": 6.8, "ωB97M-V in C-PCM": 5.8}], "agreement": {"margin": 4.0, "all methods": {"on_each_member's_sign": {"agree": 1, "disagree": 0, "too_close_to_tell": 3}, "on_each_pair's_order": {"agree": 1, "disagree": 0, "too_close_to_tell": 5}}, "PBE0-D3(BJ) against ωB97M-V": {"on_each_member's_sign": {"agree": 2, "disagree": 0, "too_close_to_tell": 2}, "on_each_pair's_order": {"agree": 2, "disagree": 0, "too_close_to_tell": 4}, "mean_difference": 0.45, "mean_absolute_difference_as_percent_of_the_mean_size": null, "mean_absolute_difference_in_changes_between_members_as_percent_of_their_mean_size": null}, "r²SCAN-D4 against ωB97M-V": {"on_each_member's_sign": {"agree": 1, "disagree": 0, "too_close_to_tell": 3}, "on_each_pair's_order": {"agree": 2, "disagree": 0, "too_close_to_tell": 4}, "mean_difference": -0.9, "mean_absolute_difference_as_percent_of_the_mean_size": null, "mean_absolute_difference_in_changes_between_members_as_percent_of_their_mean_size": null}, "LC-ωPBE-D3(BJ) against ωB97M-V": {"on_each_member's_sign": {"agree": 2, "disagree": 0, "too_close_to_tell": 2}, "on_each_pair's_order": {"agree": 2, "disagree": 0, "too_close_to_tell": 4}, "mean_difference": 2.12, "mean_absolute_difference_as_percent_of_the_mean_size": null, "mean_absolute_difference_in_changes_between_members_as_percent_of_their_mean_size": null}, "CCSD(T) against ωB97M-V": {"on_each_member's_sign": {"agree": 2, "disagree": 0, "too_close_to_tell": 2}, "on_each_pair's_order": {"agree": 1, "disagree": 0, "too_close_to_tell": 5}, "mean_difference": 1.32, "mean_absolute_difference_as_percent_of_the_mean_size": null, "mean_absolute_difference_in_changes_between_members_as_percent_of_their_mean_size": null}, "ωB97M-V in C-PCM against ωB97M-V": {"on_each_member's_sign": {"agree": 2, "disagree": 0, "too_close_to_tell": 2}, "on_each_pair's_order": {"agree": 2, "disagree": 0, "too_close_to_tell": 4}, "mean_difference": 0.9, "mean_absolute_difference_as_percent_of_the_mean_size": null, "mean_absolute_difference_in_changes_between_members_as_percent_of_their_mean_size": null}}}]}